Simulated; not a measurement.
{"formula": "Pd2Ag5Au5", "space_group": "C2/m", "property": "Mössbauer parameters", "of": {"nucleus": "197Au"}, "method": {"name": "r²SCAN", "program": "dft", "known_error": "Those of linear gold(I) were 11 to 38% too small, and those of square-planar gold(III) up to 1.9 mm/s off, most of all where the measured one is near zero."}, "notes": ["Spin–orbit coupling is left out, which can move the gradients at and beside Au. In our tests it moved some heavy elements' by next to nothing, and Bi's in Bi₂Se₃ by over half."], "caution": "Some of these results are doubtful; see the notes after them.", "structure": {"cell": {"a": 12.246, "b": 4.1, "c": 9.056, "beta": 116.75}, "sites": [["Pd", "4i", 0.1671, 0, 0.4993], ["Ag", "2a", 0, 0, 0], ["Ag", "4i", 0.0821, 0, 0.7462], ["Ag", "4i", 0.2512, 0, 0.2553], ["Au", "2d", 0, 0.5, 0.5], ["Au", "4i", 0.3335, 0, 0.9998], ["Au", "4i", 0.4132, 0, 0.7432]], "relaxed_in": "r²SCAN", "starting_structure": "a calculated one from the Alexandria database"}, "values": {"sites": {"Au1": {"isomer_shift_mm_per_s": null, "quadrupole_splitting_mm_per_s": 0.85, "Vzz_1e21_V_per_m2": 7.39, "asymmetry": 0.71, "Vzz_axis": "at 33° to its shortest bond (to Ag)"}, "Au2": {"isomer_shift_mm_per_s": null, "quadrupole_splitting_mm_per_s": -0.29, "Vzz_1e21_V_per_m2": -2.75, "asymmetry": 0.06, "Vzz_axis": "along a"}, "Au3": {"isomer_shift_mm_per_s": null, "quadrupole_splitting_mm_per_s": -0.35, "Vzz_1e21_V_per_m2": -3.17, "asymmetry": 0.57, "Vzz_axis": "at 43° to its shortest bond (to Pd)"}}}, "ground_state": {"method": "r²SCAN", "program": "dft", "energy_above_hull_meV_per_atom": 4, "magnetic_order": "none"}, "notes_on_the_results": {"notes": ["The parameters are for atoms at rest. Velocities are for the γ ray of 77.3 keV. The splitting has the sign of eQVzz, for the ground level's tabulated quadrupole moment Q of +547 mb (Stone, IAEA, INDC(NDS)-0833, 2021). A site's number counts its element's sites in the structure's order.", "At Au1 the isomer shift comes out as +0.75 mm/s.", "At Au1, a coarser mesh of k-points changes the quadrupole splitting by 0.10 mm/s.", "At Au2 the isomer shift comes out as +0.51 mm/s.", "At Au2, a coarser mesh of k-points changes the quadrupole splitting by 0.04 mm/s.", "At Au3 the isomer shift comes out as +0.85 mm/s.", "At Au3, a coarser mesh of k-points changes the quadrupole splitting by 0.03 mm/s.", "By Löwdin's projections in the DFT code, Au1's d orbitals hold 9.78 electrons, and dxy + dx²−y² − (dxz + dyz)/2 − dz² is 0.00, with z along the axis of Vzz; Au2's d orbitals hold 9.80 electrons, and dxy + dx²−y² − (dxz + dyz)/2 − dz² is +0.01, with z along the axis of Vzz; Au3's d orbitals hold 9.78 electrons, and dxy + dx²−y² − (dxz + dyz)/2 − dz² is +0.01, with z along the axis of Vzz. These counts move charge from anions to cations, so they compare only between sites with like neighbours, and to about 0.03 electron. A positive imbalance makes Vzz more positive, but uneven p orbitals, which aren't counted, often outweigh it.", "The isomer shift is against a source in Pt, from the density at the nucleus by a straight line that is fitted to the measured shifts of 12 sites. It misses those by nearly a fifth of their range, so the shift isn't given as a value."]}, "run_times": {"this_property": ["r²SCAN single point with electric field gradients (12 atoms, 972 k-points): 2.4 min on 16 vCPUs (Intel Xeon).", "r²SCAN single point with electric field gradients on a coarser k-mesh as a check (12 atoms, 480 k-points): 2.1 min on 4 vCPUs (Intel Xeon).", "r²SCAN single point (12 atoms, 480 k-points): 29 s on 16 vCPUs (Intel Xeon).", "Together these used 54 vCPU-minutes."]}}